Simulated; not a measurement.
{"formula": "GaSe", "space_group": "P-6m2", "property": "dielectric response", "method": {"name": "r²SCAN perturbation theory for the field, and r²SCAN+rVV10 finite displacements for the vibrations, at 0 K", "program": "dft", "known_error": "In our tests against measurements, in r²SCAN, electronic permittivities of main-group and closed-shell compounds were typically 4% too high (65 crystals), and static ones under 20 were 4% off (85, mostly measured at room temperature)."}, "notes": ["In our tests on crystals that have gaps under 1.5 eV and no Pb or Bi, the electronic permittivity was up to 40% off.", "The indices and the reflectance, at normal incidence, hold well below the gap and above the vibrations, and the polarisability is by Clausius and Mossotti's relation. A single permittivity is a mean over directions, and the single index and the reflectance follow from the mean electronic permittivity. The principal indices are listed lowest first, and the birefringence is their spread.", "Tensors have x along a and y in the plane of a and b, and a Born tensor is that of the atom at its site's listed position, with a row for each direction of the field. An element's sites are numbered in the structure's order.", "The listed frequencies are harmonic, at Γ and transverse, with each degenerate set given once. Stability away from Γ wasn't calculated.", "The static permittivity is for a cell that keeps its shape, so it leaves out any part from a piezoelectric strain.", "The remaining notes are on the crystal's structure and ground state.", "The gap in r²SCAN+rVV10 is typically 20 to 30% too narrow, by our tests."], "caution": "Some of these results are doubtful; see the notes after them.", "structure": {"cell": {"a": 3.755, "c": 16.064}, "sites": [["Ga", "2g", 0, 0, 0.0757], ["Ga", "2h", "1/3", "2/3", 0.4243], ["Se", "2g", 0, 0, 0.3523], ["Se", "2i", "2/3", "1/3", 0.1477]], "relaxed_in": "r²SCAN+rVV10", "starting_structure": "a measured one from the Crystallography Open Database"}, "values": {"static_permittivity": 8.97, "electronic_permittivity": 6.86, "ionic_permittivity": 2.11, "refractive_index": 2.62, "principal_refractive_indices": [2.392, 2.725, 2.725], "birefringence": 0.332, "reflectance_below_the_gap": 0.2, "electronic_polarisability_Å3_per_formula_unit": 7.74, "static_permittivity_tensor": [[10.4, 0, 0], [0, 10.4, 0], [0, 0, 6.1]], "electronic_permittivity_tensor": [[7.42, 0, 0], [0, 7.42, 0], [0, 0, 5.72]], "born_charges_e": [{"site": "Ga1", "mean": 1.78, "tensor": [[2.22, 0, 0], [0, 2.22, 0], [0, 0, 0.89]]}, {"site": "Ga2", "mean": 1.79, "tensor": [[2.24, 0, 0], [0, 2.24, 0], [0, 0, 0.89]]}, {"site": "Se1", "mean": -1.77, "tensor": [[-2.22, 0, 0], [0, -2.22, 0], [0, 0, -0.87]]}, {"site": "Se2", "mean": -1.79, "tensor": [[-2.24, 0, 0], [0, -2.24, 0], [0, 0, -0.9]]}], "infrared_active_frequencies_cm-1": [19, 35, 213, 214, 239, 247], "permittivity_that_each_adds": [0.01, 0.0, 1.7, 0.27, 0.12, 0.0], "other_optical_frequencies_cm-1": [57, 59, 129, 135, 207, 209, 309, 310], "highest_polar_longitudinal_frequency_cm-1": 252}, "measured": ["The measured highest Raman-active phonon that isn't an LO mode is 308 cm⁻¹, by Raman spectroscopy, on a bulk crystal (quoted by Rakhlin et al., arXiv:2310.01979, 2023).", "The measured static permittivity is 9.8, in the basal plane, from channel spectra (Leung et al., Journal of Physics and Chemistry of Solids, 1966).", "The measured electronic permittivity is 7.45, in the basal plane, from channel spectra (Leung et al., Journal of Physics and Chemistry of Solids, 1966).", "A measured frequency includes anharmonicity, which a harmonic one leaves out, and a mode that the measurement doesn't see can lie higher.", "A static permittivity can change greatly with temperature where a phonon is soft.", "Measured: electronic permittivity 7.3 (ε, single crystal, in the basal plane, 298 K, near 1 um, interference fringes).", "Measured: electronic permittivity 6.71 (ε, single crystal, in the basal plane, 298 K, reflectance and transmittance).", "Measured: highest zone-centre phonon 308 cm⁻¹ (ε, 298 K, A1' mode, Raman).", "Measured: highest zone-centre phonon 307.8 cm⁻¹ (ε, single crystal, 298 K, A1', highest Raman-active mode, Raman scattering).", "Measured: highest zone-centre phonon 308.6 cm⁻¹ (ε, 298 K, A1' mode, Raman).", "Measured: refractive index 2.993 (at 630 nm, in the basal plane, quoted from Abdullaev 1975).", "Measured: refractive index 2.506 (at 1000 nm, along c, Mueller-matrix imaging ellipsometry).", "Measured: size of the birefringence 0.34."], "ground_state": {"method": "r²SCAN+rVV10", "program": "dft", "energy_above_hull_meV_per_atom": 0, "magnetic_order": "none"}, "notes_on_the_results": {"notes": ["Of the 2.11 that the ions add to the mean permittivity, 1.70 comes from the vibration at 213 cm⁻¹ (kinetic energy 53% Ga and 47% Se) and 0.27 from that at 214 cm⁻¹ (52% Ga and 48% Se). The polar vibrations' mean frequency, weighted by what each adds and taken over inverse squares, is 214 cm⁻¹. That leaves out those under 213 cm⁻¹, which together add only 0.01.", "The lowest optical vibration's kinetic energy is 52% Se and 48% Ga, and the highest one's 85% Ga and 15% Se.", "The lowest frequency is too near zero to tell whether the crystal would distort, since for such a vibration a real one under 20 cm⁻¹ can't be told from an imaginary one."]}, "run_times": {"this_property": ["r²SCAN+rVV10 finite-difference Γ-point phonons with their ground state (8 atoms, 128 k-points): 60 s on 16 vCPUs (AMD EPYC).", "r²SCAN DFPT permittivity and Born charges with their ground state (8 atoms, 128 k-points, 784-point k-mesh for the field's response in a reduced basis): 3.6 min on 16 vCPUs (Intel Xeon).", "Together these used 74 vCPU-minutes."]}}